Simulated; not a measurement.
{"formula": "YAuO2", "space_group": "P6_3/mmc", "property": "relaxed structure and formation energy", "method": {"name": "r²SCAN", "program": "dft", "known_error": "On oxides and halides in our tests, it missed measured formation enthalpies by 0.07 eV per atom and volumes by 1% on average. Its competing phases and elements may have used any of our builds. Put on one zero, their energies agreed within 0.13 meV per atom in nine of ten, but about one magnetic run in fifty ended in another state."}, "notes": ["A learned potential took the relaxation's first steps, and DFT finished it. No distortion of lower symmetry was looked for, except any that an order of spins or orbitals brings, so the crystal may be unstable against one.", "The values with spin–orbit coupling rest on a further run, with no atom moved. All the others leave it out.", "The hull is built from a list of measured and predicted phases of these elements, in the same method. Most of those were relaxed by a learned potential and then loosely by DFT, which in a few left the potential's cell as it was.", "In our tests the cohesive energies of 22 transition metals missed by 0.4 eV per atom on average, and a compound carries its elements' errors in proportion.", "The formation energy is relative to hcp Y (ferromagnetic in r²SCAN, unlike the real metal; the moments lower that metal by about 40 meV per Y atom), fcc Au and O₂ molecules.", "In our tests on compounds of Rh, Ir, Pd, Pt or Au with oxygen or a halogen, the gap in r²SCAN was typically 30 to 50% narrower than HSE06's, which may itself be too wide.", "With spin–orbit coupling a gap in r²SCAN is usually too narrow, so it needn't be nearer the real one than the gap without."], "values": {"formation_energy_eV_per_atom": -2.443, "energy_above_hull_meV_per_atom": 59, "cohesive_energy_eV_per_atom": 5.75, "band_gap_eV": 3.07, "gap_is_direct": true, "least_direct_gap_eV": 3.07, "density_g_per_cm3": 8.0, "volume_Å3_per_atom": 16.5, "magnetic_order": "none", "formation_energy_with_spin_orbit_eV_per_atom": -2.436, "band_gap_with_spin_orbit_eV": 2.76, "least_direct_gap_with_spin_orbit_eV": 2.76, "dimensions_of_bonding": 3, "is_polar": false, "nearest_neighbours_Å": {"Au–O": 2.02, "Y–O": 2.28}, "neighbours": {"Y": "6 O at 2.28 Å [YO₆ octahedron, angles 78 to 102°]", "Au": "2 O at 2.02 Å (180° apart)", "O": "1 Au at 2.02 Å and 3 Y at 2.28 Å"}, "shortest_distances_of_other_pairs_Å": {"Y–Y": 3.56, "Au–Au": 3.56, "Y–Au": 3.65}, "lowest_mixture_of_other_formulas": [{"formula": "Y3AuO6", "space_group": "P-1", "share_of_atoms": 0.833, "formation_energy_eV_per_atom": -3.003, "structure_is_by_analogy": true}, {"formula": "Au", "share_of_atoms": 0.167}], "energy_above_that_mixture_meV_per_atom": 59}, "structure": {"cell": {"a": 3.556, "c": 12.05}, "sites": [["Y", "2a", 0, 0, 0], ["Au", "2c", "1/3", "2/3", 0.25], ["O", "4f", "1/3", "2/3", 0.0824]], "relaxed_in": "r²SCAN", "before_relaxation": {"source": "a calculated one from the Materials Project", "space_group": "P6_3/mmc", "cell": {"a": 3.557, "c": 12.051}, "sites": [["Y", "2a", 0, 0, 0], ["Au", "2c", "1/3", "2/3", 0.25], ["O", "4f", "1/3", "2/3", 0.0823]]}}, "notes_on_the_results": {"notes": ["Through its 6 O, Y shares edges with 6 Y. That count leaves out Au.", "Another structure of this formula, one built by analogy in space group R-3m, lies 1 meV per atom above the crystal, which counts as a tie, and has nearly the same volume.", "The relaxed crystal is itself among the listed phases, one from the Materials Project, and the Materials Project or the COD lists a sample in its space group.", "No moments survive from a start with parallel spins.", "The band gap is direct, at M."]}, "run_times": {"relaxation_and_ground_state": ["The learned potential PET-MAD, first guess at the structure, which DFT may not use (8 atoms): 12 s on 4 vCPUs (AMD EPYC).", "r²SCAN single point, 3 runs (8 atoms): from 4 s (363 k-points) to 8 s (98 k-points, spin-polarised) on 4 vCPUs, summing to 16 s.", "r²SCAN relaxation (8 atoms, 98 k-points, 5 steps): 9 s on 4 vCPUs (Intel Xeon 6975P-C).", "r²SCAN single point with band energies, 2 runs (8 atoms, 98 k-points): 5 s (bands at 59 k-points) and 6 s (bands at 17 k-points) on 4 vCPUs (Intel Xeon 6975P-C).", "r²SCAN+SOC single point with band energies, 2 runs (8 atoms, 72 k-points): 6 s (bands at 8 k-points) and 9 s (with a search for the band edges over many further k-points) on 4 vCPUs.", "Together these used 4.2 vCPU-minutes."]}}